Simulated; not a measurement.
{"fragment": "H2O2", "formula": "H2O2", "face": "Rh(111)", "about": "Part of a network of reactions for the thermal atomic layer deposition of Rh on itself. The slab was cut from the crystal at rev-vdW-DF2's lattice (a = 3.811 Å), and is 6.6 Å thick, with its lowest 50% of atoms held. In rev-vdW-DF2's tests of this slab with Cl, CO and an adatom, a finer k-mesh than the energies' moved an energy of adsorption by up to 0.01 eV (0.6%), a wider cell (where the site was the same) by 0.04 eV (2.1%), and more held layers by 0.06 eV (3.0%), where the percentages are of those energies' mean size. The clean slab has no moment in rev-vdW-DF2, but r²SCAN+rVV10 has a magnetic state that is 3 meV an atom lower, which isn't used.", "method": "Plane-wave PAW DFT. rev-vdW-DF2 made the structures and vibrations, from starts that learned potentials proposed, and r²SCAN+rVV10, optB88-vdW and RPBE are single points on those structures. optB88-vdW is close kin to rev-vdW-DF2, so their agreement shows little, and RPBE has no dispersion, so it binds large fragments too weakly. A star marks what is adsorbed. Each fragment is alone in its cell on a clean face, where a film that grows is crowded and rough. Energies are electronic, with no zero-point energy unless they say so. The slab is Rh64, with its lowest 32 atoms held, in a cell of 1.01 nm² by 22.5 Å, with a dipole correction. Its k-mesh is 2×2 shifted for structures and 3×3 shifted for energies, which are extrapolated from a Gaussian smearing of 0.2 eV. Each energy had a search for lower electronic states. rev-vdW-DF2's also tested for a magnet, and the other methods have spin only where it found one. Free molecules and solids were relaxed in rev-vdW-DF2 too, in cells and meshes of their own, and each method has one cutoff for them and the slab. Atoms count as bonded within 1.22 times the sum of their covalent radii plus 0.1 Å, and hollows of different stacking aren't told apart. Wavenumbers are with the slab held still, so by the reduced mass the stretch of a bond to one of its atoms is too low, by up to about half where that atom is much the lighter.", "search": "The learned potential PET-MAD relaxed 40 starts, which were made by docking it at random sites. It then tried 16 changes to the lowest. Another learned potential relaxed 96 more starts. DFT relaxed 3 of the proposed structures.", "known_errors": ["Against 9 binding energies of H, O and small molecules on Ru, Rh and Ir, derived from measurements, the mean absolute error was 0.33 eV (29% of the mean size) in rev-vdW-DF2, 0.49 (43%) in r²SCAN+rVV10, 0.33 (29%) in optB88-vdW and 0.29 (25%) in RPBE. In rev-vdW-DF2, all of them were too strong. RPBE's error is mostly that of NH₃ and two alkanes, which it binds too weakly or not at all. In rev-vdW-DF2, 7 differences between them of over 0.2 eV (0.61 on average) were 25% off, and 100% had the right sign. So rev-vdW-DF2 missed our pass mark (0.2 eV and 25%, with differences under 50% off and 85% right in sign). Trends between faces are barely tested. No measured case had a halogen, a precursor or a large ligand, or was on Mo or a compound.", "A random 75 early fragments were searched again, about three times as hard and from another seed. In rev-vdW-DF2 that found a state over 0.1 eV lower (3% of a mean formation energy) in 6 of them, by at most 0.8 eV. The larger ones among them had had about 50 to 65 starts on PET-MAD, where later ones have 112."], "first_starts_that_became_something_else_on_PET-MAD": {"2 OH*": 6}, "adsorption_energy_eV": {"reaction": "H2O2(g) → H2O2*", "rev-vdW-DF2": -0.63, "r²SCAN+rVV10": -0.79, "optB88-vdW": -0.66, "RPBE": -0.07, "range": "0.72 eV, 134% of their mean size (0.16 eV without RPBE)", "signs": "agree"}, "formation_energy_eV": {"reaction": "2 H2O(g) → H2O2* + H2(g)", "rev-vdW-DF2": 2.81, "r²SCAN+rVV10": 2.84, "optB88-vdW": 2.74, "RPBE": 3.42, "range": "0.68 eV, 23% of their mean size (0.10 eV without RPBE)", "signs": "agree"}, "desorption": {"about": "Whole, by detailed balance with an ideal gas, assuming that every collision sticks with no barrier, on 15 sites a nm². It may react sooner. The adsorbate's atoms vibrate harmonically on a rigid slab, with imaginary modes and those under 50 cm⁻¹ raised to that, which understates the entropy of what is loosely bound.", "°C": [200, 300, 400], "rev-vdW-DF2_zero_point_change_on_adsorbing_eV": 0.01, "free_energy_of_adsorption_at_10_Pa_eV": {"rev-vdW-DF2": [0.47, 0.69, 0.91], "r²SCAN+rVV10": [0.31, 0.53, 0.75], "optB88-vdW": [0.44, 0.66, 0.88]}, "log10_rate_constant_per_s": {"rev-vdW-DF2": [9.1, 10.2, 10.9], "r²SCAN+rVV10": [7.4, 8.8, 9.7], "optB88-vdW": [8.9, 9.9, 10.7], "range": [1.7, 1.4, 1.2]}, "unbound_at_this_structure_or_too_weakly_bound_for_a_rate_in": ["RPBE"]}, "in_rev-vdW-DF2": {"bonded": "O to 1 Rh", "bonds_to_the_slab_Å": {"O3–Rh(s)": [2.2]}, "own_bonds_Å": {"O1–H2": 1.0, "O1–O3": 1.49, "O3–H4": 0.99}, "bader_charge_e": -0.02, "bader_charges_e": {"O1": -0.53, "H2": 0.52, "O3": -0.58, "H4": 0.57}, "work_function_eV": {"clean": 5.43, "with_it": 5.44}, "d_band_centre_of_the_bonded_atoms_when_clean_eV": -1.77, "largest_move_of_a_slab_atom_Å": 0.06, "wavenumbers_cm-1": "49 63 89 165 239 272 546 716 1217 1340 3222 3473", "structure_Å": "O1 0.00 0.00 2.99; H2 -0.08 -0.63 2.22; O3 -0.09 1.30 2.26; H4 -1.03 1.55 2.44; Rh(s) -0.03 1.21 0.06"}, "doubts": ["Some of these results are doubtful; see the notes after them."], "notes_on_the_results": {"doubts": ["In DFT 1 of its 3 starts didn't stay whole, and the lowest of those became 2 OH*, so this minimum may be a high and short-lived one, whose energy is no guide to how strongly the face binds it."]}, "run_times": ["a search for a fragment's poses with the learned potential PET-MAD (68 atoms): 229 s on 16 vCPUs (AMD EPYC).", "relaxations with a learned potential, and not DFT (68 atoms): 19 s on one shared H100.", "rev-vdW-DF2 relaxation of a slab, 4 runs (64 to 68 atoms): 27 to 275 s each on 16 vCPUs (AMD EPYC).", "rev-vdW-DF2 single point on a slab, with a search for lower electronic states, 3 runs (64 to 68 atoms): 21 to 337 s each on 16 vCPUs (AMD EPYC).", "r²SCAN+rVV10 single point on a slab, with a search for lower electronic states, 2 runs (64 to 68 atoms): 103 to 172 s each on 16 vCPUs (AMD EPYC).", "optB88-vdW single point on a slab, with a search for lower electronic states, 2 runs (64 to 68 atoms): 43 to 60 s each on 16 vCPUs (AMD EPYC).", "RPBE single point on a slab, with a search for lower electronic states, 2 runs (64 to 68 atoms): 26 to 43 s each on 16 vCPUs (AMD EPYC).", "rev-vdW-DF2 force constants of an adsorbate by finite differences in the DFT code (68 atoms): 302 s on 16 vCPUs (AMD EPYC)."]}